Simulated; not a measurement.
{"formula": "Nb2O5", "space_group": "P1", "property": "effective masses", "method": {"name": "r²SCAN without spin–orbit coupling or phonons, as the bare bands' conductivity masses, averaged over each edge's carriers at 300 K", "program": "The DFT code and BoltzTraP2 26.3.1", "known_error": "We have no test on bands as narrow as its holes', whose masses depend strongly on the functional, and whose real carriers often hop as small polarons, while in our tests the electrons' masses of 12 semiconductors were 8% off HSE06's."}, "notes": ["A carrier's mass is the harmonic mean over directions.", "The distance to the next band is the least at one k-point, among the states within 0.1 eV of the edge.", "A density-of-states mass gives the effective density of states at 300 K, and can lie under the conductivity mass where a band isn't parabolic.", "Values are capped at 50 mₑ. A heavier mass is only rough, and the interpolation's noise can make it far too light.", "Coordinates of k are in the reciprocal axes of the conventional cell.", "The remaining notes are on the crystal's structure and ground state.", "The gap in r²SCAN is typically 20 to 30% too narrow, by our tests."], "structure": {"cell": {"a": 3.809, "b": 14.487, "c": 15.202, "alpha": 104.89, "beta": 97.24, "gamma": 97.51}, "sites": [["Nb", "1a", 0, 0, 0], ["Nb", "1a", 0.008, 0.8072, 0.262], ["Nb", "1a", 0.0754, 0.6235, 0.5349], ["Nb", "1a", 0.1689, 0.0757, 0.2613], ["Nb", "1a", 0.2097, 0.8895, 0.5351], ["Nb", "1a", 0.3432, 0.1587, 0.5313], ["Nb", "1a", 0.423, 0.1159, 0.7341], ["Nb", "1a", 0.5553, 0.3851, 0.7303], ["Nb", "1a", 0.6019, 0.1988, 0.0042], ["Nb", "1a", 0.688, 0.651, 0.7304], ["Nb", "1a", 0.7101, 0.4674, 0.0036], ["Nb", "1a", 0.768, 0.2745, 0.2655], ["Nb", "1a", 0.8255, 0.9214, 0.733], ["Nb", "1a", 0.8357, 0.7285, -0.0005], ["Nb", "1a", 0.928, 0.5461, 0.266], ["Nb", "1a", 0.9405, 0.3532, 0.5325], ["O", "1a", 0.0117, 0.481, 0.5476], ["O", "1a", 0.0267, 0.3696, 0.6881], ["O", "1a", 0.0755, 0.1592, 0.9925], ["O", "1a", 0.0913, 0.0523, 0.1314], ["O", "1a", 0.1092, 0.9524, 0.2643], ["O", "1a", 0.1387, 0.871, 0.4155], ["O", "1a", 0.1511, 0.7612, 0.5462], ["O", "1a", 0.1703, 0.6519, 0.6942], ["O", "1a", 0.2131, 0.4517, 0.9858], ["O", "1a", 0.2555, 0.2392, 0.2746], ["O", "1a", 0.2619, 0.1178, 0.4089], ["O", "1a", 0.3082, 0.0476, 0.5731], ["O", "1a", 0.3274, 0.9517, 0.7067], ["O", "1a", 0.3563, 0.7397, 0.9881], ["O", "1a", 0.4061, 0.5345, 0.2771], ["O", "1a", 0.4386, 0.3228, 0.5587], ["O", "1a", 0.4579, 0.227, 0.6925], ["O", "1a", 0.5049, 0.1567, 0.8565], ["O", "1a", 0.5127, 0.0353, 0.9908], ["O", "1a", 0.5456, 0.8228, 0.2799], ["O", "1a", 0.5936, 0.6226, 0.571], ["O", "1a", 0.614, 0.5133, 0.7192], ["O", "1a", 0.6228, 0.4037, 0.85], ["O", "1a", 0.6622, 0.3221, 1.0011], ["O", "1a", 0.677, 0.2222, 0.134], ["O", "1a", 0.6936, 0.1153, 0.273], ["O", "1a", 0.7388, 0.905, 0.5773], ["O", "1a", 0.7534, 0.7935, 0.7177], ["O", "1a", 0.7692, 0.695, 0.8523], ["O", "1a", 0.7851, 0.5934, 0.9846], ["O", "1a", 0.8139, 0.5069, 0.1333], ["O", "1a", 0.8325, 0.3995, 0.2702], ["O", "1a", 0.8555, 0.3051, 0.4093], ["O", "1a", 0.869, 0.1975, 0.5442], ["O", "1a", 0.8972, 0.0771, 0.7213], ["O", "1a", 0.9118, 0.9694, 0.8561], ["O", "1a", 0.9329, 0.8749, 0.9952], ["O", "1a", 0.9397, 0.7677, 0.1322], ["O", "1a", 0.9814, 0.6812, 0.2809], ["O", "1a", 0.9927, 0.5796, 0.4129]], "relaxed_in": "r²SCAN", "starting_structure": "a calculated one from the Materials Project"}, "values": {"electron_mass_mₑ": 0.75, "electron_masses_by_direction_mₑ": {"along a": 0.42, "at 16° from [111]": 1.0, "at 13° from [01−1]": 1.6}, "electron_density_of_states_mass_mₑ": 0.82, "effective_density_of_conduction_states_at_300_K_per_cm3": 1.9e+19, "conduction_bottom_at": "Γ", "distance_to_the_next_conduction_band_eV": 0.13, "hole_mass_mₑ": 9.9, "hole_masses_by_direction_mₑ": {"along a": 3.4, "at 8° from b": "over 50", "normal to the ab plane": "over 50"}, "hole_density_of_states_mass_mₑ": 7.8, "effective_density_of_valence_states_at_300_K_per_cm3": 5.5e+20, "valence_top_at": "zone-boundary point k = (0.5, 0, −0.5)", "distance_to_the_next_valence_band_eV": 0.01}, "measured": ["Measured on Nb2O5 (α): electron mass 4 m_e (oxygen-deficient, n-type, Seebeck effect).", "Measured on Nb2O5 (phase not stated): electron mass 3 m_e (density-of-states)."], "ground_state": {"method": "r²SCAN", "program": "dft", "energy_above_hull_meV_per_atom": 0, "magnetic_order": "none"}, "notes_on_the_results": {"notes": ["Holes, whose edge lies at the zone-boundary point k = (0.5, 0, −0.5): 3.40 mₑ along a, 120 at 8° from b and 25000 normal to the ab plane, with a harmonic mean of 9.92. Their density-of-states mass, with all bands and valleys, is 7.84 mₑ. At the edge's own wavevector, the next band lies 0.02 eV lower. Among the states within 0.1 eV of the edge, that vertical distance falls to about 0.01 eV."]}, "run_times": {"this_property": ["r²SCAN single point with band energies, 5 runs (56 atoms, 16 k-points): from 73 s (bands at 50 k-points) to 4.9 min (bands at 266 k-points) on 16 vCPUs (AMD EPYC), summing to 20 min.", "BoltzTraP2, band interpolation and Boltzmann transport (56 atoms, 10 bands, 567 irreducible k-points): 7 s on 4 vCPUs (Intel Xeon).", "Together these used 5.2 vCPU-hours."]}}